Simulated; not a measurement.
{"formula": "MnPd3Au12", "space_group": "P4/mmm", "property": "orbital make-up of the electronic states", "method": {"name": "r²SCAN, with Löwdin's projections of the states", "program": "our DFT code", "known_error": "In our tests on 61 crystals, our DFT code and VASP agreed within 0.05 eV on a centre and 1 point on a share nine times in ten, but another choice of orbitals often changes a share by 10 to 60% of itself, and typically moves a centre by 0.1 eV, or by 0.3 for an early metal's d and 0.7 for a metal's p."}, "notes": ["Our DFT code projects the states on free atoms' orbitals, made orthogonal by Löwdin's method, and our own script averages over energy, so counts and shares are approximate.", "A shell's centre is the mean energy of the middle 80% of its filled states, over all its element's atoms, and its marks are the means around their 10% and 90% points. Its count includes its share of the bonds, so a formally empty shell has one too.", "Energies are from the Fermi level, and states are counted down to −12 eV. A shell may have gaps between its marks, so its centre is a mean and needn't be a level. Weight in a distant band can pull a mark far out, and the centre too.", "Densities of states are of both spins, and are converged to about 5%, except beside narrow peaks and in dips. Those at the Fermi level are averaged over about 0.1 eV, so beside a steep edge they take in its tail.", "These states are calculated without spin–orbit coupling, which would split Au 5d.", "The remaining notes are on the crystal's structure and ground state.", "r²SCAN can give a metal moments that are too large, or that the real one lacks, and can choose the wrong order."], "caution": "Some of these results are doubtful; see the notes after them.", "values": {"filled_shells": {"Mn 3d": {"electrons_per_atom": 5.4, "centre_eV": -3.75, "lower_mark_eV": -5.8, "upper_mark_eV": -2.3}, "Pd 4d": {"electrons_per_atom": 9.5, "centre_eV": -2.03, "lower_mark_eV": -4.9, "upper_mark_eV": -0.9}, "Au 5d": {"electrons_per_atom": 9.7, "centre_eV": -4.28, "lower_mark_eV": -6.2, "upper_mark_eV": -2.0}}, "states_at_the_fermi_level_per_eV_per_atom": 0.35, "mean_states_per_eV_per_atom_in_ranges_from_the_fermi_level": {"−1.5 to 0 eV": 0.91, "−0.3 to 0 eV": 0.35, "0 to 0.3 eV": 0.32, "0 to 1.5 eV": 0.31}, "shares_at_the_fermi_level_percent": {"Au 5d": 28, "Pd 4d": 13, "Mn 3d": 5, "the rest": 55}, "states_at_the_fermi_level_per_eV_per_atom_of_its_element": {"Mn 3d": 0.26, "Pd 4d": 0.24, "Au 5d": 0.13}}, "structure": {"cell": {"a": 4.082, "c": 16.204}, "sites": [["Mn", "1a", 0, 0, 0], ["Pd", "1b", 0, 0, 0.5], ["Pd", "2g", 0, 0, 0.2505], ["Au", "1c", 0.5, 0.5, 0], ["Au", "1d", 0.5, 0.5, 0.5], ["Au", "2h", 0.5, 0.5, 0.2504], ["Au", "4i", 0, 0.5, 0.1245], ["Au", "4i", 0, 0.5, 0.3753]], "relaxed_in": "r²SCAN", "starting_structure": "a calculated one from the Alexandria database"}, "ground_state": {"method": "r²SCAN", "program": "our DFT code", "energy_above_hull_meV_per_atom": 21, "magnetic_order": "antiferromagnetic", "kind_of_order_is_decided_in_this_method": false}, "notes_on_the_results": {"notes": ["Within 1.5 eV of the Fermi level the density of states, per eV and atom and averaged over about 0.1 eV, is highest (2.05) at the lower end of that range. Within 1.5 eV of the Fermi level it is lowest (0.27) at +0.40 eV.", "The rest of the states lies in shells that aren't named, such as most elements' outer s, or in no orbital, as between the atoms. At the Fermi level it is so large that the named shells are a poor description. Most metals' empty p shells aren't projected on, so their neighbours' counts and shares take in part of that weight.", "The remaining notes are on the crystal's structure and ground state.", "The magnetic order is undecided, since the lowest states are too close to rank with confidence."]}, "run_times": {"this_property": ["Our DFT code, r²SCAN single point with density of states (64 atoms, 81 k-points, 256-point k-mesh for the density of states, spin-polarised): 33 min on 16 vCPUs (Intel Xeon)."]}}